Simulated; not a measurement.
{"material": "A stack of WS₂, MoS₂ and WS₂, from the bottom, stacked as AbA BaB AbA", "series": ["A stack of WS₂, MoS₂ and WS₂, from the bottom: the stacking changes"], "method": "Plane-wave PAW DFT in VASP, with static nuclei and a dipole correction, for a free-standing stack. It's relaxed in r²SCAN+rVV10 at 380 eV and 12×12 k-points, and again in each of rev-vdW-DF2, optB86b-vdW and LDA, on that method's own lattice. The layers are strained to one lattice, at which their tensions cancel, so there is no moiré. HSE06-D3(BJ) gives single points on the r²SCAN+rVV10 structures, at 350 eV and 9×9 k-points. Levels are generalised Kohn–Sham ones, on the mesh and the lines of symmetry, or for HSE06 on its mesh and at the main method's edges and valleys. Spin–orbit coupling is left out unless it's named, and starts with spin were tried in r²SCAN+rVV10. Each layer's type of structure is assumed, and it may never have been made in that form. The stacking is chosen, and keeps its threefold symmetry. It needn't be the lowest. The FFT grids are set by hand, so that compared runs share them, and VASP warns wherever one is under its accurate size.", "definitions": "A stacking's letters are its planes' sites from the bottom, with capitals for the anions and a space between layers. Two layers are parallel if the sites run the same way from the first plane of each to its second. The binding energy is against the layers alone on the same lattice, per area of one interface, and a spacing is between the facing planes of atoms. The potential's step is the electrostatic potential in the vacuum above less that below, and so is positive where the dipole points up. An electron's vacuum level is that much higher below than above. The polarisation is the dipole per area, which is ε₀ times the step. The moved electrons are those that cross the middle of a gap as the layers are put together.", "known_errors": ["Against measurements, r²SCAN+rVV10's mean absolute error, as a share of their mean, is 16% for the steps of BN's and four dichalcogenides' parallel stacks of 2 to 6 layers (chiefly Wang et al., arXiv:2108.07659, and Cao et al., arXiv:2407.20303; 14 values, mostly too low; 18% in changes between like cases, with 13 of 16 the right way; mark met); 0.3% for hexagonal layers' lattice constants, against their bulk crystals' (11 values, mostly too high; 2.2% in changes between like cases, with 53 of 53 the right way; mark met); 1.6% for the distances between layers' middles, against their bulk crystals' (13 values, mostly too high; 3.4% in changes between like cases, with 67 of 67 the right way; mark met). The marks are our own, and were set beforehand.", "r²SCAN+rVV10's steps are 10% off measured ones in bilayers and 20% in thicker stacks, for BN and dichalcogenides. It puts MoS₂'s above those of WS₂, MoSe₂ and WSe₂, where the one study of all four puts it lowest.", "The LDA has no long-range dispersion. Its binding energies in an early sample of bilayers differ from r²SCAN+rVV10's by 34% (144 cases, mostly below, and 50% at worst).", "Band edges and gaps weren't checked against measurements. These methods' gaps, HSE06's included, are usually under a free layer's quasiparticle gap."], "layers": [{"layer": "WS₂", "structure": "trigonal prismatic (H)", "r²SCAN+rVV10": {"own_lattice_constant_A": 3.173, "strain_percent": -0.02, "size_of_its_own_step_V": 0.0}}, {"layer": "MoS₂", "structure": "trigonal prismatic (H)", "r²SCAN+rVV10": {"own_lattice_constant_A": 3.171, "strain_percent": 0.05, "size_of_its_own_step_V": 0.0}}], "each_layer_against_the_one_below": ["antiparallel", "antiparallel"], "lattice_constant_A": {"r²SCAN+rVV10": 3.173, "rev-vdW-DF2": 3.168, "optB86b-vdW": 3.166, "LDA": 3.127}, "binding_energy_meV_per_A2": {"r²SCAN+rVV10": 22.35, "LDA": 12.89}, "spacings_from_the_bottom_A": {"r²SCAN+rVV10": [3.126, 3.126], "rev-vdW-DF2": [3.052, 3.052], "optB86b-vdW": [3.068, 3.068], "LDA": [2.938, 2.938]}, "potential's_step_mV": {"r²SCAN+rVV10": 0.0, "rev-vdW-DF2": 0.0, "optB86b-vdW": 0.0, "LDA": 0.0, "HSE06-D3(BJ)": 0.0}, "methods_agree_on_its_sign": "too small to tell", "polarisation_pC_per_m": {"r²SCAN+rVV10": 0.0, "rev-vdW-DF2": 0.0, "optB86b-vdW": 0.0, "LDA": 0.0, "HSE06-D3(BJ)": 0.0}, "electrons_moved_up_across_each_gap_1e12_per_cm2": {"r²SCAN+rVV10": [0.87, -0.87]}, "gap_eV": {"r²SCAN+rVV10": 1.141, "rev-vdW-DF2": 1.119, "rev-vdW-DF2 with spin–orbit coupling": 1.086, "optB86b-vdW": 1.148, "LDA": 1.015, "HSE06": 1.527}, "valence_and_conduction_edges_against_the_vacuum_above_eV": {"r²SCAN+rVV10": [-5.504, -4.363], "rev-vdW-DF2": [-5.526, -4.407], "rev-vdW-DF2 with spin–orbit coupling": [-5.52, -4.435], "optB86b-vdW": [-5.496, -4.348], "LDA": [-5.442, -4.426], "HSE06": [-5.732, -4.205]}, "their_places": {"r²SCAN+rVV10": ["Γ, with 25%, 50% and 25% on the layers from the bottom", "K, with 0%, 100% and 0% on the layers from the bottom"], "rev-vdW-DF2 with spin–orbit coupling": ["Γ, with 24%, 52% and 24% on the layers from the bottom", "0.53 of the way from Γ to K, with 22%, 56% and 22% on the layers from the bottom"], "HSE06": ["Γ, with 26%, 48% and 26% on the layers from the bottom", "K, with 0%, 100% and 0% on the layers from the bottom"]}, "r²SCAN+rVV10_structure": {"cell_A": [[2.7476, -1.5863, 0.0], [2.7476, 1.5863, 0.0], [0.0, 0.0, 30.0]], "fractional_positions": {"S": "0.0000 0.0000 0.2395; 0.0000 0.0000 0.3439; 0.3333 0.3333 0.4481; 0.3333 0.3333 0.5519; 0.0000 0.0000 0.6561; 0.0000 0.0000 0.7605", "W": "0.3333 0.3333 0.2917; 0.3333 0.3333 0.7083", "Mo": "0.0000 0.0000 0.5000"}}, "run_times": ["r²SCAN+rVV10 relaxation in VASP, 8 runs (3 atoms): 62 to 117 s each on 8 vCPUs (AMD EPYC, Intel Xeon).", "r²SCAN+rVV10 relaxation in VASP, 5 runs (3 to 9 atoms): 91 to 361 s each on 16 vCPUs (AMD EPYC).", "r²SCAN+rVV10 single point and bands in VASP (9 atoms): 472 s on 16 vCPUs (AMD EPYC).", "rev-vdW-DF2 relaxation in VASP, 11 runs (3 to 9 atoms): 29 to 145 s each on 8 vCPUs (AMD EPYC, Intel Xeon).", "rev-vdW-DF2 single point and bands in VASP (9 atoms): 95 s on 16 vCPUs (Intel Xeon).", "rev-vdW-DF2 single point and bands with spin–orbit coupling in VASP (9 atoms): 332 s on 32 vCPUs (AMD EPYC).", "optB86b-vdW relaxation in VASP, 11 runs (3 to 9 atoms): 37 to 204 s each on 8 vCPUs (AMD EPYC, Intel Xeon).", "optB86b-vdW single point and bands in VASP (9 atoms): 110 s on 16 vCPUs (AMD EPYC).", "LDA relaxation in VASP, 11 runs (3 to 9 atoms): 23 to 207 s each on 8 vCPUs (AMD EPYC).", "LDA single point and bands in VASP (9 atoms): 130 s on 16 vCPUs (AMD EPYC).", "r²SCAN+rVV10 single points with spin in VASP (9 atoms): 711 s on 16 vCPUs (AMD EPYC).", "r²SCAN+rVV10 single points of the layers, together and alone, in VASP (9 atoms): 248 s on 16 vCPUs (Intel Xeon).", "HSE06-D3(BJ) single point in VASP (9 atoms): 2,497 s on 32 vCPUs (AMD EPYC)."]}